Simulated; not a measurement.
{"material": "P6₃/mmc Hf(0001) on P4/mmm FePt(101)", "family": "joints between two conductors", "design": {"substrate": "FePt", "film": "Hf", "fit": 1}, "method": "One abrupt interface between two stoichiometric slabs in vacuum, at 0 K, with the film strained to the substrate. Indices are on the axes of each space group's standard setting. Each crystal was relaxed beforehand in r²SCAN+rVV10 in VASP. The learned potential PET-MAD ranked its faces and endings, and with D3 chose the arrangement, and but for magnetic metals and some other magnets set the film's thinning and inner displacements and each slab's far face, which DFT holds as they are. r²SCAN+rVV10 in our DFT code (PAW, 480 eV, dipole correction) relaxed up to 6 Å on each side of the interface, and the same atoms of each slab alone, for up to three pairs of endings. The values are those of the pair with the highest work of separation less the cost of its two cuts, which is the potential's less what the bare slabs gain in DFT.", "check_against_measurements": {"summary": "The works were compared with published values for 30 pairs. The 6 pairs of solid elements, whose values rest on estimated surface energies, were 0.27 J/m² off (root mean square), but the 24 of a metal on a carbide, nitride or boride, mostly measured as liquid drops and then raised by 28% (the median by which the solid metals' calculated surface energies exceed their liquids' measured surface tensions), were 1.3 J/m² too high on average, and their differences hardly beat predicting none (1.15 against 1.26 J/m²). The work functions of 41 faces, nearly all of elements, were 0.31 eV off, and 0.11 eV too low on average. Works between other compounds, and the distance, are unchecked. About a fifth of the library was added after this comparison: most of its magnets, ordered alloys and semimetals, every crystal of over 24 atoms, and those with Pr, Nd or a noble gas.", "properties": {"work of separation": {"bar": "missed, with an error in a change of 1.18 J/m², against a bar of 0.45 and 1.44 for predicting no change", "least_change_taken_as_resolved": "1.45 J/m²"}, "contact potential": {"bar": "missed, with an error in a change of 0.41 eV, against a bar of 0.30 and 0.82 for predicting no change", "least_change_taken_as_resolved": "0.45 eV"}}}, "warnings": ["Nothing tests how far the two crystals would react in time, or whether this interface could be grown. Other faces, endings or oxygen contents can give very different values."], "substrate": {"formula": "FePt", "space_group": "P4/mmm", "lattice_lengths_A": [2.727, 2.727, 3.709], "face": "(101)", "cells_in_the_ending": 1, "outer_planes_before_relaxing": "FePt, FePt at 2.2 Å", "on_the_relaxed_bare_face": "each element's outermost atom lies at a depth of 0.0 Å for Fe and 0.3 Å for Pt", "bare_work_function_eV": 4.8}, "film": {"formula": "Hf", "space_group": "P6_3/mmc", "lattice_lengths_A": [3.183, 3.183, 5.022], "face": "(0001)", "cells_in_the_ending": 1, "outer_planes_before_relaxing": "Hf, Hf at 2.5 Å", "note": "The lattice lengths are the unstrained crystal's, and the bare levels the strained film's.", "bare_work_function_eV": 4.7}, "fit": "3 cells of Hf(0001) on 2 of FePt(101), with [01-10] along [1-1-1], in 25.1 Å² and 39 atoms; the film is strained by −1.1% and −3.6% in the plane and +0.9% along its normal", "values": {"work_of_separation_J_per_m2": 4.77, "shortest_distance_across_A": 2.65, "contact_potential_eV": -0.1}, "standard_errors": {}, "definitions": {"work_of_separation_J_per_m2": "The energy to part the interface into two relaxed slabs, with the film still strained.", "shortest_distance_across_A": "The shortest distance between an atom of the substrate and one of the film.", "contact_potential_eV": "The film's work function less the substrate's, on the bare faces that join."}, "search": ["the learned potential PET-MAD, with D3's dispersion, relaxed 32 placings, and has a work of separation of 5.02 J/m² for this one", "FePt ends, before relaxing and in one cell of its face, in FePt, FePt at 2.2 Å", "Hf ends, before relaxing and in one cell of its face, in Hf, Hf at 2.5 Å", "FePt's (101) is (111) on the fcc-like axes that are often used for it", "the potential has no spin, and was given Cr in place of Fe", "in the search, ferromagnetic FePt kept its bulk's structure throughout"], "other_endings": [], "bonding": "shortest distance across 2.65 Å (Hf–Pt, the film's atom first); contacts within 1.17 times their covalent radii and 0.7 Å of both atoms' shortest: Hf–Pt 23.9 per nm² at 2.65–3.12 Å, Hf–Fe 11.9 per nm² at 2.65–3.30 Å", "structure": {"cell_A": [[2.727, 4.604, 0.0], [-2.727, 4.604, 0.0], [0.0, 0.0, 38.4]], "symbols": "Fe Pt Fe Pt Fe Pt Fe Pt Fe Pt Fe Pt Fe Pt Fe Pt Fe Pt Fe Pt Fe Pt Fe Pt Hf Hf Hf Hf Hf Hf Hf Hf Hf Hf Hf Hf Hf Hf Hf", "substrate_atoms": 24, "positions_from_the_learned_potential_A": [[-0.0, 1.13, 7.49], [1.36, 3.43, 7.49], [-0.0, 2.75, 9.69], [-1.36, 5.05, 9.69], [0.0, 4.36, 11.88], [-1.36, 6.66, 11.88], [-0.0, 1.37, 14.08], [1.36, 3.67, 14.08], [0.0, 2.99, 16.28], [-1.36, 5.29, 16.28], [0.0, 0.0, 18.48], [1.36, 2.3, 18.48], [0.0, 5.73, 7.49], [-1.36, 3.43, 7.49], [-0.0, 7.35, 9.69], [1.36, 5.05, 9.69], [-0.0, 8.96, 11.88], [1.36, 6.66, 11.88], [-0.0, 5.98, 14.08], [-1.36, 3.67, 14.08], [0.0, 7.59, 16.28], [1.36, 5.29, 16.28], [0.0, 4.6, 18.48], [1.36, 6.91, 18.48], [0.14, 6.87, 30.91], [-0.8, 2.27, 28.46], [0.16, 6.88, 25.88], [-0.8, 2.28, 23.33], [0.16, 6.88, 20.82], [0.14, 3.8, 30.91], [1.92, 3.81, 28.46], [0.16, 3.82, 25.88], [1.92, 3.81, 23.34], [0.19, 3.76, 20.81], [0.14, 0.73, 30.91], [-0.8, 5.34, 28.46], [0.16, 0.75, 25.88], [-0.8, 5.35, 23.34], [0.19, 0.76, 20.84]], "relaxed_positions_A": [[0.0, 1.13, 7.49], [1.36, 3.43, 7.49], [0.0, 2.75, 9.69], [-1.36, 5.05, 9.69], [0.0, 4.36, 11.88], [-1.36, 6.66, 11.88], [-0.0, 1.39, 14.1], [1.37, 3.67, 14.08], [0.0, 2.97, 16.29], [-1.37, 5.3, 16.26], [-0.03, -0.23, 18.32], [1.33, 2.17, 18.64], [0.0, 5.73, 7.49], [-1.36, 3.43, 7.49], [0.0, 7.35, 9.69], [1.36, 5.05, 9.69], [0.0, 8.96, 11.88], [1.36, 6.66, 11.88], [0.0, 5.98, 14.07], [-1.36, 3.68, 14.08], [0.01, 7.55, 16.29], [1.36, 5.29, 16.26], [-0.02, 4.54, 18.4], [1.4, 6.81, 18.6], [0.09, 6.68, 30.97], [-0.85, 2.09, 28.52], [0.11, 6.7, 25.95], [-0.8, 2.08, 23.37], [0.11, 6.67, 20.9], [0.09, 3.61, 30.97], [1.87, 3.62, 28.52], [0.11, 3.63, 25.95], [1.9, 3.64, 23.35], [0.1, 3.59, 20.88], [0.09, 0.54, 30.97], [-0.85, 5.16, 28.52], [0.11, 0.56, 25.95], [-0.84, 5.15, 23.36], [0.11, 0.59, 20.84]], "largest_force_eV_per_A": 0.077}, "run_times": ["structure search with the learned potential PET-MAD and D3 (39 atoms): 80 s on 16 vCPUs (Intel Xeon).", "r²SCAN+rVV10 relaxation of a slab in our DFT code, 4 runs (15 to 39 atoms): 30 to 986 s each on 16 vCPUs (AMD EPYC).", "r²SCAN+rVV10 single point of a slab in our DFT code, 3 runs (15 to 39 atoms): 36 to 1,148 s each on 16 vCPUs (AMD EPYC, Intel Xeon)."]}